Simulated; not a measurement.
{"material": "amorphous Ta₂O₅", "defect": "Ce in place of Ta", "method": "These results are calculated by density functional theory, in the hybrid HSE06 unless a key names another functional. The film is modelled by 6 periodic cells, with no surface, which were chosen from 8 for a low energy and a wide gap. First the learned potential PET-MAD-S 1.6 quenched them from the melt at about 70 K/ps, with springs to keep hot anions from pairing. r²SCAN then aged each by keeping whichever of over 100 local disturbances lowered it, and r²SCAN+rVV10 relaxed it to zero stress. Plain r²SCAN then relaxed its atoms once more. Each site is a random Ta atom of a cell. The film only relaxes about the defect, and isn't melted or annealed with it, so an impurity that was there during growth may be bonded otherwise. Our plane-wave PAW DFT code relaxed each charge at fixed volume and spin, first in r²SCAN (500 eV) from distorted starts and from the neighbouring charges' structures, and then in HSE06 (450 eV) from the best of those, at Γ. Spin–orbit coupling and zero-point motion are left out. Charged cells have Kumagai and Oba's correction, and vertical levels that of Gake et al., both in our own code, with the film's dielectric constants from perturbation theory in r²SCAN, at Γ in one to three of its cells.", "known_error": "In our tests, mostly on vacancies, H and main-group guests in oxides and nitrides, a site's thermodynamic level in HSE06 moved by 0.05 eV in VASP at the same structures (root mean square), by 0.2 in a cell four times as large, and by 0.2 with 60% more starts, which moved a mean of six sites by 0.1. Most hardly moved, and a few by 1 eV or more. Those starts moved HSE06's vertical levels by 0.4 eV, and formation energies in both HSE06 and r²SCAN by 0.2, apart from two sites in Si₃N₄. Where we compared them, HSE06's gaps of such cells lay from about 1.5 eV under measured ones (SiO₂ and AlN) to about 1 over (Nb₂O₅), so whether a level near an edge is in a real film's gap isn't settled.", "check_against_measurements": "In HSE06, eleven vertical levels in amorphous oxides were 0.9 eV from measured absorption, photoemission and detrapping energies (root mean square), which misses our bar of 0.6, though an absorption also has the attraction that these leave out. The error in a change was 1.2 eV, against 2.1 for predicting none. HSE06's thermodynamic levels in two silicate glasses failed against redox potentials in melts: under 80% of pairs were in order, and changes were worse than predicting none. A melt compensates each charge and these cells don't, and the errors follow the defect's charge, by about 1 eV for each unit.", "definitions": "A level is the Fermi level at which two relaxed charges are equal in energy, whatever barrier lies between them. A vertical level keeps the atoms of its first charge, and has no attraction between electron and hole. Each method's edges are its own highest filled and lowest empty levels of the same cell with nothing added. They can be tail states, and they and the film's own traps can lie on the miscoordinated atoms that a fast quench leaves. U is the level at which a charge gains an electron less that at which it loses one. It is given only at sites where every carrier is on or beside the defect, and the spin on the Ce changes in both steps with no bond between anions made or broken, so its mean needn't be the difference of the mean levels. A carrier counts as spread if under about half of it lies in a sphere of 15 atoms' volume. So small a cell can't hold a shallow, hydrogen-like state. A state with no unpaired electron is spin-restricted. Each method has its own state of each charge, which is the lowest that it found, except that one with a spread carrier has to be 0.7 eV lower to count, and one with a carrier trapped elsewhere 0.5 eV. Charges that weren't tried can be lower, as the film itself can trap further carriers. A bond is any contact within 0.45 Å of the covalent radii's sum that no third atom bridges at over 80°. Formation energies have the Fermi level at the method's own valence edge, and exchange atoms with fcc Ce and bcc Ta. They leave out what the glass itself gained, where undoing the defect shows a gain. If the Ce held all the change, its formal valence would be the charge plus 5. An atom's spin or share is that in its Voronoi cell.", "charges_tried": ["0", "−1", "−2"], "site": "3 of 6", "place_angstrom": [9.15, 4.9, 10.83], "bonds_of_the_Ta_that_was_there_in_r2scan": "O at 1.78, O at 2.02, O at 2.04, O at 2.04, O at 2.06, O at 2.15, O at 2.50 Å", "the_host_cells_atoms_by_number_of_bonds_in_r2scan": {"O": {"2": 53, "3": 22}, "Ta": {"5": 11, "6": 16, "7": 3}}, "structure_before_relaxing_made_from_the_r2scan_host": {"lattice_angstrom": [[11.624, -0.407, 0.183], [-0.397, 11.579, -0.076], [0.184, -0.077, 10.814]], "positions_angstrom": {"O1": [2.91, 5.74, 5.23], "O2": [9.47, 3.87, 9.41], "O3": [9.46, 6.57, 5.04], "O4": [4.05, 11.35, 11.11], "O5": [1.87, 8.79, 4.01], "O6": [4.8, 4.68, 3.79], "O7": [8.58, 9.22, 6.25], "O8": [9.9, 10.97, 2.96], "O9": [0.18, 5.49, 5.6], "O10": [2.19, 9.93, 1.69], "O11": [-0.23, 8.32, 6.18], "O12": [9.39, 3.57, 1.46], "O13": [-0.16, 4.14, 3.32], "O14": [2.23, 11.22, 5.72], "O15": [3.24, 1.93, 1.43], "O16": [4.48, 6.99, 6.96], "O17": [4.44, 8.81, 9.88], "O18": [5.48, 8.97, 5.09], "O19": [1.56, 3.87, 1.14], "O20": [4.92, 6.21, 9.63], "O21": [5.24, 0.93, 8.6], "O22": [9.74, 9.31, 0.92], "O23": [8.48, 1.84, 3.33], "O24": [10.16, 2.31, 7.24], "O25": [7.59, 8.34, 3.46], "O26": [4.18, 1.59, 3.75], "O27": [10.09, -0.37, 7.92], "O28": [4.41, 3.44, 9.27], "O29": [1.49, 6.33, 2.96], "O30": [11.2, 1.51, 1.53], "O31": [-0.09, 6.08, 8.19], "O32": [5.13, 4.33, 6.66], "O33": [-0.27, 8.4, 2.58], "O34": [5.94, 2.55, 2.35], "O35": [7.23, 10.84, 2.43], "O36": [6.73, 3.68, 8.77], "O37": [1.76, 13.21, -1.05], "O38": [2.32, 7.27, 9.05], "O39": [6.88, 7.98, 7.79], "O40": [6.9, 8.16, 10.64], "O41": [7.65, 4.67, 3.51], "O42": [7.25, 4.02, 0.59], "O43": [9.58, 0.05, 10.85], "O44": [4.47, 10.83, 3.06], "O45": [11.07, 4.9, 0.4], "O46": [9.02, 6.4, 2.07], "O47": [0.69, 7.58, 11.17], "O48": [9.08, 4.74, 6.98], "O49": [2.39, 8.75, 6.8], "O50": [6.99, 10.84, 4.9], "O51": [8.37, 1.56, 9.04], "O52": [4.29, 4.05, 0.85], "O53": [3.9, 2.04, 6.41], "O54": [9.53, 7.35, 7.84], "O55": [-0.35, 10.74, 5.89], "O56": [5.95, 5.96, 11.87], "O57": [0.88, 0.93, 7.91], "O58": [3.18, -1.08, 8.9], "O59": [7.08, 11.04, 7.51], "O60": [3.07, 7.34, 1.13], "O61": [5.25, 8.53, 2.11], "O62": [0.72, -0.31, 0.19], "O63": [7.61, 5.75, 9.79], "O64": [0.04, 9.92, 8.49], "O65": [0.96, 2.04, 5.49], "O66": [4.92, 9.73, 7.63], "O67": [6.52, 6.42, 5.03], "O68": [2.02, 0.41, 3.39], "O69": [6.92, -0.78, 10.13], "O70": [1.96, 4.55, 9.61], "O71": [7.03, 2.34, 6.74], "O72": [9.84, 0.5, 5.37], "O73": [8.9, 9.35, 9.11], "O74": [9.72, 6.78, 10.38], "O75": [2.49, 3.43, 3.85], "Ta76": [10.29, 7.63, 1.27], "Ta77": [10.3, 11.22, 1.13], "Ta78": [0.98, 6.12, 9.67], "Ta79": [8.75, 0.09, 3.91], "Ta80": [5.81, 4.73, 10.26], "Ta81": [4.82, 5.68, 5.52], "Ta82": [10.14, 9.24, 7.38], "Ta83": [10.43, 6.03, 6.7], "Ta84": [1.26, 9.54, 5.57], "Ta85": [11.37, 3.35, 1.74], "Ta86": [1.44, 5.05, 4.26], "Ta87": [5.32, 2.56, 7.62], "Ta88": [5.12, -0.74, 9.55], "Ta89": [1.64, 8.18, 2.1], "Ta90": [2.95, 3.08, 10.59], "Ta91": [7.98, 7.63, 9.27], "Ta92": [4.91, 7.6, 0.51], "Ta93": [6.03, 9.7, 3.36], "Ta94": [8.53, -0.27, 9.2], "Ta95": [7.65, 3.27, 2.39], "Ta96": [1.54, -0.26, 9.19], "Ta97": [6.67, 9.5, 6.53], "Ta98": [4.18, 3.25, 2.73], "Ta99": [2.67, 1.37, 5.02], "Ta100": [3.47, 0.06, 2.2], "Ta101": [11.16, 0.83, 6.7], "Ta102": [8.04, 6.6, 3.88], "Ta103": [8.47, 3.08, 7.84], "Ta104": [3.69, 8.22, 8.07], "Ce105": [9.15, 4.9, 10.83]}}, "gap_in_hse06_ev": 4.79, "gap_in_r2scan_ev": 3.71, "levels": [{"charges": "0/−1", "above_valence_edge_in_hse06_ev": 0.79, "below_conduction_edge_in_hse06_ev": 4.0, "above_valence_edge_in_r2scan_ev": 0.33, "notes_on_hse06": ["Here the spin changes on the atoms beside the Ce, and hardly on the Ce itself."]}, {"charges": "−1/−2", "above_valence_edge_in_hse06_ev": 3.34, "below_conduction_edge_in_hse06_ev": 1.45, "above_valence_edge_in_r2scan_ev": 2.82}], "vertical_levels": [{"from_charge": "0", "to_charge": "−1", "above_valence_edge_in_hse06_ev": 2.42, "below_conduction_edge_in_hse06_ev": 2.37}, {"from_charge": "−1", "to_charge": "−2", "above_valence_edge_in_hse06_ev": 4.56, "below_conduction_edge_in_hse06_ev": 0.23}, {"from_charge": "−2", "to_charge": "−1", "above_valence_edge_in_hse06_ev": 2.14, "below_conduction_edge_in_hse06_ev": 2.65}], "states_in_hse06": [{"charge": "0", "unpaired_electrons": 1, "carriers": "on or beside the defect", "lowest_of_the_charges_tried_at_fermi_levels": "below 0.79 eV", "formation_energy_in_r2scan_ev": 1.7, "bonds_of_the_added_Ce": "O at 2.16, O at 2.20, O at 2.21, O at 2.23, O at 2.25, O at 2.30, O at 2.58 Å", "atoms_with_most_spin": [{"atom": "O2", "spin": 0.82, "from_the_added_atom_angstrom": 2.2, "bonds": "Ta at 2.04, Ce at 2.21 Å"}, {"atom": "O51", "spin": 0.14, "from_the_added_atom_angstrom": 3.9, "bonds": "Ta at 1.88, Ta at 1.93 Å"}], "other_minima": [{"uncorrected_energy_over_this_in_hse06_ev": -0.29, "unpaired_electrons": 1, "carriers": "some trapped elsewhere in the film"}, {"uncorrected_energy_over_this_in_hse06_ev": -0.24, "unpaired_electrons": 1, "carriers": "some trapped elsewhere in the film"}], "unpaired_electrons_tried_in_either_method": [1], "starts": {"HSE06": 4, "r²SCAN": 10}, "largest_force_ev_per_angstrom": 0.032, "relaxed_positions_of_atoms_that_moved_over_0.15_angstrom": {"O2": [9.6, 3.5, 9.27], "O8": [9.88, 11.17, 2.88], "O12": [9.42, 3.46, 1.58], "O23": [8.34, 1.86, 3.45], "O24": [10.03, 2.28, 6.95], "O30": [11.32, 1.56, 1.44], "O31": [-0.16, 6.07, 8.34], "O33": [-0.2, 8.62, 2.57], "O41": [7.64, 4.76, 3.33], "O42": [7.15, 3.85, 0.53], "O45": [11.22, 4.88, 0.47], "O46": [9.17, 6.53, 2.16], "O63": [7.55, 5.78, 9.6], "O72": [9.81, 0.31, 5.34], "O74": [9.67, 7.03, 10.42], "Ta76": [10.32, 7.78, 1.3], "Ta103": [8.42, 3.04, 7.67]}}, {"charge": "−1", "unpaired_electrons": 0, "lowest_of_the_charges_tried_at_fermi_levels": "above 0.79 eV and below 3.34 eV", "formation_energy_in_r2scan_ev": 2.03, "correction_included_in_hse06_ev": -0.02, "bonds_of_the_added_Ce": "O at 1.96, O at 2.23, O at 2.24, O at 2.28, O at 2.29, O at 2.31, O at 2.70 Å", "unpaired_electrons_tried_in_either_method": [0], "starts": {"HSE06": 1, "r²SCAN": 8}, "largest_force_ev_per_angstrom": 0.024, "relaxed_positions_of_atoms_that_moved_over_0.15_angstrom": {"O2": [9.51, 3.69, 9.3], "O8": [9.87, 11.18, 2.9], "O12": [9.43, 3.44, 1.61], "O22": [9.66, 9.44, 0.98], "O23": [8.32, 1.86, 3.46], "O24": [10.11, 2.29, 7.09], "O30": [11.32, 1.55, 1.44], "O33": [-0.2, 8.65, 2.53], "O41": [7.65, 4.78, 3.34], "O42": [7.12, 3.85, 0.56], "O45": [11.26, 4.86, 0.48], "O46": [9.19, 6.54, 2.18], "O63": [7.51, 5.79, 9.6], "O74": [9.66, 7.06, 10.41], "Ta76": [10.3, 7.78, 1.27]}}, {"charge": "−2", "unpaired_electrons": 1, "carriers": "on or beside the defect", "lowest_of_the_charges_tried_at_fermi_levels": "above 3.34 eV", "formation_energy_in_r2scan_ev": 4.85, "correction_included_in_hse06_ev": 0.06, "bonds_of_the_added_Ce": "O at 2.16, O at 2.31, O at 2.34, O at 2.36, O at 2.37, O at 2.38, O at 2.61 Å", "atoms_with_most_spin": [{"atom": "Ce105", "spin": 0.96}], "unpaired_electrons_tried_in_either_method": [1], "starts": {"HSE06": 1, "r²SCAN": 8}, "largest_force_ev_per_angstrom": 0.038, "relaxed_positions_of_atoms_that_moved_over_0.15_angstrom": {"O1": [2.98, 5.87, 5.12], "O2": [9.52, 3.69, 9.3], "O8": [9.82, 11.38, 2.87], "O12": [9.43, 3.3, 1.67], "O19": [1.67, 3.87, 1.25], "O20": [4.79, 6.17, 9.71], "O22": [9.59, 9.52, 1.05], "O23": [8.19, 1.92, 3.62], "O24": [10.14, 2.31, 7.09], "O30": [11.43, 1.56, 1.31], "O33": [-0.16, 8.78, 2.49], "O41": [7.65, 4.86, 3.19], "O42": [7.05, 3.75, 0.55], "O43": [9.58, 0.21, 10.75], "O45": [11.29, 4.85, 0.51], "O46": [9.27, 6.65, 2.22], "O51": [8.27, 1.51, 8.88], "O56": [6.08, 5.96, 11.8], "O63": [7.47, 5.81, 9.56], "O67": [6.62, 6.32, 5.09], "O74": [9.65, 7.18, 10.4], "Ta76": [10.31, 7.87, 1.25], "Ta77": [10.27, 11.38, 1.05], "Ce105": [9.14, 5.0, 10.97]}}]}